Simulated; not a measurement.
{"fragment": "Al(EtCp)Cl", "formula": "AlC7H9Cl", "abbreviations": {"EtCp": "ethylcyclopentadienyl, C7H9"}, "face": "IrAl(110)", "about": "Part of a network of reactions for the thermal atomic layer deposition of IrAl on itself. The slab was cut from the crystal at rev-vdW-DF2's lattice (a = 3.006 Å), and is 6.5 Å thick, with its lowest 50% of atoms held and Al and Ir outermost. In rev-vdW-DF2 it had the lowest surface energy, by only 1 to 3%, of 8 endings of 5 low-index faces that aren't polar, each in its smallest cell, at chemical potentials midway between those of the film's equilibria with its two neighbouring solids. In rev-vdW-DF2's tests of this slab with Cl, CO and an adatom, a finer k-mesh than the energies' moved an energy of adsorption by up to 0.04 eV (2.2%), a wider cell (where the site was the same) by 0.02 eV (1.0%), and more held layers by 0.08 eV (4.1%), where the percentages are of those energies' mean size.", "method": "Plane-wave PAW DFT. rev-vdW-DF2 made the structures and vibrations, from starts that learned potentials proposed, and r²SCAN+rVV10, optB88-vdW and RPBE are single points on those structures. optB88-vdW is close kin to rev-vdW-DF2, so their agreement shows little, and RPBE has no dispersion, so it binds large fragments too weakly. A star marks what is adsorbed. Each fragment is alone in its cell on a clean face, where a film that grows is crowded and rough. Energies are electronic, with no zero-point energy unless they say so. The slab is Al32Ir32, with its lowest 32 atoms held, in a cell of 1.02 nm² by 25 Å, with a dipole correction. Its k-mesh is 2×2 shifted for structures and 3×3 for energies, which are extrapolated from a Gaussian smearing of 0.2 eV. Each energy had a search for lower electronic states. rev-vdW-DF2's also tested for a magnet, and the other methods have spin only where it found one. Free molecules and solids were relaxed in rev-vdW-DF2 too, in cells and meshes of their own, and each method has one cutoff for them and the slab. Atoms count as bonded within 1.22 times the sum of their covalent radii plus 0.1 Å, and hollows of different stacking aren't told apart. Wavenumbers are with the slab held still, so by the reduced mass the stretch of a bond to one of its atoms is too low, by up to about half where that atom is much the lighter.", "search": "The learned potential PET-MAD relaxed 112 starts, which were made by docking it at random sites. It then tried 96 changes to the lowest. Another learned potential relaxed 144 more starts. DFT relaxed 2 of the proposed structures.", "known_errors": ["Against 9 binding energies of H, O and small molecules on Ru, Rh and Ir, derived from measurements, the mean absolute error was 0.33 eV (29% of the mean size) in rev-vdW-DF2, 0.49 (43%) in r²SCAN+rVV10, 0.33 (29%) in optB88-vdW and 0.29 (25%) in RPBE. In rev-vdW-DF2, all of them were too strong. RPBE's error is mostly that of NH₃ and two alkanes, which it binds too weakly or not at all. In rev-vdW-DF2, 7 differences between them of over 0.2 eV (0.61 on average) were 25% off, and 100% had the right sign. So rev-vdW-DF2 missed our pass mark (0.2 eV and 25%, with differences under 50% off and 85% right in sign). Trends between faces are barely tested. No measured case had a halogen, a precursor or a large ligand, or was on Mo or a compound.", "In all 26 whole reactions that were checked against tabulated enthalpies (of metal halides, carbonyls and RuO₄), all four methods put the way from the gaseous precursor to the film too far uphill, by a mean 1.6 to 1.9 eV a molecule (47% to 57% of the mean size). Their spread doesn't show this error, and how it's shared among the steps is unknown.", "A random 75 early fragments were searched again, about three times as hard and from another seed. In rev-vdW-DF2 that found a state over 0.1 eV lower (3% of a mean formation energy) in 6 of them, by at most 0.8 eV. The larger ones among them had had about 50 to 65 starts on PET-MAD, where later ones have 112."], "first_starts_that_became_something_else_on_PET-MAD": {"Al(EtCp)* + Cl*": 32, "AlCl* + (EtCp)*": 2, "Al(cyclo[C(CH2CH3)CHCHCHClCH])*": 1}, "formation_energy_eV": {"reaction": "Al(solid) + 7 CH4(g) + HCl(g) → Al(EtCp)Cl* + 10 H2(g)", "rev-vdW-DF2": 2.61, "r²SCAN+rVV10": 2.99, "optB88-vdW": 2.65, "RPBE": 5.36, "range": "2.75 eV, 81% of their mean size (0.38 eV without RPBE)", "signs": "agree"}, "in_rev-vdW-DF2": {"bonded": "Al to 2 Al and 2 Ir; C to 1 Ir (×4); C to 1 Al", "bonds_to_the_slab_Å": {"Al1–Ir(s)": [2.52, 2.52], "Al1–Al(s)": [2.55, 3.11], "C9–Ir(s)": [2.27], "C10–Al(s)": [2.31], "C12–Ir(s)": [2.22], "C14–Ir(s)": [2.22], "C16–Ir(s)": [2.23]}, "own_bonds_Å": {"C2–C6": 1.53, "C6–C9": 1.52, "Al1–C10": 2.19, "C9–C10": 1.53, "C10–C12": 1.52, "C12–C14": 1.45, "C9–C16": 1.45, "C14–C16": 1.5, "Al1–Cl18": 2.14}, "bader_charge_e": 0.28, "bader_charges_e": {"Al1": 2.09, "C2": 0.03, "C6": 0.05, "C9": -0.1, "C10": -0.7, "C12": -0.13, "C14": -0.15, "C16": -0.15, "Cl18": -0.82}, "work_function_eV": {"clean": 5.22, "with_it": 4.71}, "d_band_centre_of_the_bonded_atoms_when_clean_eV": -1.69, "largest_move_of_a_slab_atom_Å": 0.17, "wavenumbers_cm-1": "52 59 77 92 130 158 172 187 193 218 233 264 342 364 409 453 526 570 592 623 736 778 820 860 873 920 930 942 962 988 1017 1031 1036 1108 1170 1175 1250 1272 1297 1304 1345 1361 1419 1443 1451 2879 2880 2941 2953 3010 3017 3045 3054 3066", "poses_and_their_eV_above_it_on_the_structures_mesh": [["Al to 2 Al and 2 Ir; C to 1 Ir (×4); C to 1 Al", 0.0], ["Al to 2 Al and 2 Ir; C to 1 Ir (×4); C to 1 Al", 0.02]], "structure_Å": "Al1 0.00 0.00 1.78; C2 3.55 0.17 4.35; H3 3.97 1.04 4.88; H4 2.51 0.05 4.68; H5 4.12 -0.72 4.65; C6 3.65 0.40 2.83; H7 4.69 0.65 2.56; H8 3.04 1.29 2.57; C9 3.20 -0.80 2.03; C10 1.75 -1.26 2.17; H11 1.44 -1.10 3.22; C12 1.80 -2.76 1.95; H13 1.04 -3.39 2.41; C14 3.18 -3.20 1.92; H15 3.52 -4.12 2.41; C16 4.05 -1.98 1.93; H17 5.03 -2.01 2.42; Cl18 -0.70 0.55 3.72; Al(s) -2.08 1.46 -0.02; Al(s) 1.42 -1.00 -0.10; Ir(s) 0.54 1.47 -0.20; Ir(s) -1.21 -1.01 -0.19; Ir(s) 4.00 -1.03 -0.08; Ir(s) 2.31 -3.44 -0.11"}, "notes_on_the_results": {"doubts": ["It has a ring that lies on the slab, and holds its Al by only one carbon, so it's well on the way to splitting."]}, "run_times": ["a search for a fragment's poses with the learned potential PET-MAD (82 atoms): 894 s on 16 vCPUs (Intel Xeon).", "relaxations with a learned potential, and not DFT (82 atoms): 13 s on one shared H100.", "rev-vdW-DF2 relaxation of a slab, 3 runs (64 to 82 atoms): 18 to 584 s each on 16 vCPUs (AMD EPYC, Intel Xeon).", "rev-vdW-DF2 single point on a slab, with a search for lower electronic states, 3 runs (64 to 82 atoms): 13 to 172 s each on 16 vCPUs (AMD EPYC).", "r²SCAN+rVV10 single point on a slab, with a search for lower electronic states, 2 runs (64 to 82 atoms): 79 to 89 s each on 16 vCPUs (AMD EPYC).", "optB88-vdW single point on a slab, with a search for lower electronic states, 2 runs (64 to 82 atoms): 30 to 98 s each on 16 vCPUs (AMD EPYC, Intel Xeon).", "RPBE single point on a slab, with a search for lower electronic states, 2 runs (64 to 82 atoms): 19 to 43 s each on 16 vCPUs (AMD EPYC, Intel Xeon).", "rev-vdW-DF2 force constants of an adsorbate by finite differences in the DFT code, 3 runs (82 atoms): 618 to 778 s each on 16 vCPUs (Intel Xeon)."]}